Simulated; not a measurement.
{"formula": "In", "space_group": "I4/mmm", "property": "the elastic constants, and the bulk, shear and Young's moduli", "method": {"name": "small strains, starting from the crystal as relaxed in vdW-DF3-opt2", "program": "VASP 6.6.1", "run_in": "vdW-DF3-opt2", "as_run": ["VASP strained the relaxed crystal, in vdW-DF3-opt2."], "in_general": "The cell is strained slightly along each independent direction, its atoms are relaxed, and the elastic constants are read from the stresses, in the ground state's own method and magnetic order. The moduli are Hill's means for a dense polycrystal at 0 K. They say how a perfect crystal gives at first, and nothing of when it yields or breaks. Our DFT code, VASP or ABINIT gives the forces and stresses, and our own scripts fit the constants to them. Outside our DFT code they also relax the atoms, and they correct VASP's stress for its cutoff."}, "notes": ["VASP strained the relaxed crystal, in vdW-DF3-opt2."], "caution": "Some of these results are doubtful; see the notes after them.", "structure": {"cell": {"a": 3.194, "c": 5.221}, "sites": [["In", "2a", 0, 0, 0]], "relaxed_in": "vdW-DF3-opt2", "starting_structure": "a measured one from the Crystallography Open Database"}, "values": {"bulk_modulus_in_GPa": 39, "shear_modulus_in_GPa": 7, "Young's_modulus_in_GPa": 21}, "notes_on_the_results": {"notes": ["Elastic constants in GPa (atoms relaxed under strains of about 2%, x along a and y in the plane of a and b): C₁₁ = 64.8, C₁₂ = 22.3, C₁₃ = 32.8, C₃₃ = 44.2, C₄₄ = 4.7, C₆₆ = 5.0.", "A polycrystal, by Hill's mean: bulk modulus 38.6 GPa, shear modulus 7.4 GPa, Young's modulus 20.8 GPa, Poisson's ratio 0.41. The crystal is so anisotropic that the mean is only a rough guide, since Reuss's and Voigt's bounds put the shear modulus between 6.2 and 8.6 GPa."]}, "run_times": {"this_calculation": ["The learned potential PET-OMat, finite-difference Hessian to precondition DFT's relaxation, 4 runs (1 atom): 1 s each on 4 vCPUs (AMD EPYC), summing to 4 s.", "VASP, vdW-DF3-opt2 relaxation in a fixed cell for the elastic constants, 4 runs (1 atom, 26×26×26 k-mesh, 1 step): 59 s to 2.8 min each on 16 vCPUs (AMD EPYC), summing to 7.3 min.", "Together these used 1.9 vCPU-hours."]}}